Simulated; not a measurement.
{"formula": "CaWO4", "space_group": "P2/c", "property": "band gap", "method": {"name": "HSE06, without phonons or spin–orbit coupling, but for the values that name the coupling", "program": "dft"}, "notes": ["HSE06's band edges were sought on its k-mesh, at points where the ground state's bands lie at or near their edges, and where its own levels pointed to a narrower gap. So a place that symmetry doesn't fix is usually taken from those bands, and is only rough.", "The change that spin–orbit coupling makes to the gap is from HSE06 made self-consistent with it.", "Coordinates of k are in the reciprocal axes of the conventional cell."], "caution": "The crystal's structure or ground state is in some doubt; see the notes after the results.", "values": {"band_gap_eV": 4.97, "gap_type": "indirect", "valence_top_at": "Γ", "conduction_bottom_at": "near k = (0.22, 0.5, 0.23)", "least_direct_gap_eV": 5.14, "least_direct_gap_at": "near k = (0, 0.33, 0)", "band_gap_with_spin_orbit_eV": 4.95, "least_direct_gap_with_spin_orbit_eV": 5.12}, "structure": {"cell": {"a": 5.161, "b": 5.713, "c": 5.189, "beta": 94.28}, "sites": [["Ca", "2e", 0, 0.2209, 0.25], ["W", "2f", 0.5, 0.6844, 0.25], ["O", "4g", 0.2647, 0.1157, 0.6121], ["O", "4g", 0.2901, 0.4169, 0.0164]], "relaxed_in": "r²SCAN", "starting_structure": "a guess, made by putting other elements into another crystal's structure, and relaxing or resizing it with learned potentials"}, "ground_state": {"method": "r²SCAN", "program": "dft", "energy_above_hull_meV_per_atom": 33, "band_gap_eV": 3.86, "band_gap_with_spin_orbit_eV": 3.84, "magnetic_order": "none"}, "notes_on_the_results": {"notes": ["The remaining notes are on the crystal's structure and ground state.", "The crystal lies 33 meV per atom above another structure of this formula, a measured one (COD 9009627) in space group I4_1/a."], "on_the_method": {"known_error": "In our tests on 35 oxides of early transition metals to which it gave over 4 eV, HSE06's gap was always wider than the measured one, mostly an edge of absorption, by 1.0 eV on average."}}, "run_times": {"this_property": ["HSE06 single point with band energies, 2 runs (12 atoms, 36 k-points): 9 s (bands at 1 k-point) and 17 s (bands at 10 k-points) on 16 vCPUs (AMD EPYC).", "HSE06+SOC single point with band energies (12 atoms, 36 k-points, bands at 1 k-point): 68 s on 16 vCPUs (AMD EPYC).", "Together these used 25 vCPU-minutes."]}}